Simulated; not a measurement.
{"formula": "Cs2K2TiO4", "space_group": "I-42m", "property": "orbital make-up of the electronic states", "method": {"name": "r²SCAN+rVV10, with Löwdin's projections of the states", "program": "our DFT code", "known_error": "In our tests on 61 crystals, our DFT code and VASP agreed within 0.05 eV on a centre and 1 point on a share nine times in ten, but another choice of orbitals often changes a share by 10 to 60% of itself, and typically moves a centre by 0.1 eV, or by 0.3 for an early metal's d and 0.7 for a metal's p."}, "notes": ["Our DFT code projects the states on free atoms' orbitals, made orthogonal by Löwdin's method, and our own script averages over energy, so counts and shares are approximate.", "A shell's centre is the mean energy of the middle 80% of its filled states, over all its element's atoms, and its marks are the means around their 10% and 90% points. Its count includes its share of the bonds, so a formally empty shell has one too.", "What a shell has below the lowest energy that is counted, as in the 2s bands of N, O and F, is left out, so its count can be short.", "Energies are from the valence-band top, and states are counted down to −12 eV, or −17 for Cs 5p and K 3p. A shell may have gaps between its marks, so its centre is a mean and needn't be a level. Weight in a distant band can pull a mark far out, and the centre too.", "The shares of the highest filled and the lowest empty state are means over any states that are degenerate with them. Those within 0.3 eV can differ, since a flatter band nearby can outweigh that state.", "The empty d shell of Cs isn't projected on, so the other atoms' shares take in part of that weight.", "These states are calculated without spin–orbit coupling, which would split Cs 5p.", "The remaining notes are on the crystal's structure and ground state.", "In a wide-gap oxide of Ti, V, Nb, Ta, Mo or W, the gap in r²SCAN+rVV10 is typically 0 to 15% below the measured edge of absorption, by our tests."], "caution": "Some of these results are doubtful; see the notes after them.", "values": {"filled_shells": {"Cs 5p": {"electrons_per_atom": 5.9, "centre_eV": -7.52, "lower_mark_eV": -7.7, "upper_mark_eV": -7.3}, "K 3p": {"electrons_per_atom": 6.0, "centre_eV": -12.04, "lower_mark_eV": -12.2, "upper_mark_eV": -11.7}, "Ti 3d": {"electrons_per_atom": 2.2, "centre_eV": -1.44, "lower_mark_eV": -1.6, "upper_mark_eV": -1.2}, "O 2p": {"electrons_per_atom": 5.1, "centre_eV": -0.85, "lower_mark_eV": -1.6, "upper_mark_eV": -0.1}}, "shares_within_0.3_eV_of_the_valence_band_top_percent": {"O 2p": 96, "the rest": 4}, "shares_within_0.3_eV_of_the_conduction_band_bottom_percent": {"O 2p": 2, "Ti 3d": 1, "the rest": 97}, "shares_of_the_highest_filled_state_percent": {"O 2p": 97, "the rest": 3}, "shares_of_the_lowest_empty_state_percent": {"O 2p": 2, "the rest": 98}}, "structure": {"cell": {"a": 6.395, "c": 11.274}, "sites": [["Cs", "4e", 0, 0, 0.3111], ["K", "4c", 0, 0.5, 0], ["Ti", "2a", 0, 0, 0], ["O", "8i", 0.1655, 0.1655, 0.0934]], "relaxed_in": "r²SCAN+rVV10", "starting_structure": "a calculated one, made by putting other elements into a structure from the Materials Project or the Crystallography Open Database and relaxing it with the learned potential PET-OMat"}, "ground_state": {"method": "r²SCAN+rVV10", "program": "our DFT code", "energy_above_hull_meV_per_atom": 76, "magnetic_order": "none"}, "notes_on_the_results": {"notes": ["The highest energy at which Cs 5p holds most of the states is −7.30 eV, and the next band begins 5.55 eV above that. The highest energy at which K 3p holds most of the states is −11.60 eV, and the next band begins 3.80 eV above that.", "The rest of the states lies in shells that aren't named, such as most elements' outer s, or in no orbital, as between the atoms. At the conduction-band bottom it is so large that the named shells are a poor description. Most metals' empty p shells aren't projected on, so their neighbours' counts and shares take in part of that weight."]}, "run_times": {"this_property": ["Our DFT code, r²SCAN+rVV10 single point with density of states (9 atoms, 5×5×5 k-mesh, 10×10×10 k-mesh for the density of states): 27 s on 16 vCPUs (Intel Xeon)."]}}